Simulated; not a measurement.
{"defect": "interstitial Zn", "place": "0.3 Å into the amorphous In₃GaZn₂O₈ from interface 1, amorphous In₃GaZn₂O₈ under amorphous Al₂O₃", "stack": "amorphous Al₂O₃ on amorphous In₃GaZn₂O₈", "series": ["interstitial Zn in a stack of amorphous Al₂O₃ on amorphous In₃GaZn₂O₈, by its depth at interface 1, amorphous In₃GaZn₂O₈ under amorphous Al₂O₃"], "model": "The clean cell has 270 atoms and is 11.0 × 11.0 Å in the plane. It repeats 15 Å of amorphous In₃GaZn₂O₈ and 12 Å of amorphous Al₂O₃, with no vacuum. The periodic stack has 15 Å of amorphous In₃GaZn₂O₈ and 12 Å of amorphous Al₂O₃, with two abrupt interfaces and no hydrogen. Both glasses were melted and quenched together, with walls to keep their cations from mixing, on the learned potential NEP89, and then annealed on the learned potential PET-MAD, while a restraint kept the layers from polarising along the normal. This one was chosen from 8 that r²SCAN relaxed, by their energies, gaps, built-in fields and odd coordinations. It was quenched as InGaZnO₄, and In then replaced half of the Ga, evenly in depth and on the sites with more neighbours. r²SCAN aged it by keeping whichever of 882 local disturbances lowered it, and relaxed its atoms and its period at a fixed area. The glass rearranged on that replacement, with atoms moving by up to 2.1 Å, so a site may have other neighbours than in the InGaZnO₄ stack. It is one model of many possible local structures.", "method": "Plane-wave PAW DFT in our DFT code, with waves that fade out about a cutoff of 510 eV and end at 561, the one k-point (¼, ¼, ¼) and 0.01 eV of Gaussian smearing. The meta-GGA r²SCAN and the screened hybrid HSE06 each relaxed all the atoms, at a fixed lattice. The learned potential PET-MAD, which knows no charge, relaxed 82 starts near this site and proposed 32 forms. Rough neutral single points, and then the relaxed states' orbitals, suggested which charges could be stable with the Fermi level between about -0.1 and 3.9 eV on HSE06's scale below. No charge past ±4 was tried, nor past ±2 in a cell that differs from the clean one only by an O atom or an added H. r²SCAN relaxed the likeliest forms, and some that were built by rule, with the charge +2 or 0. In each charge that it held, it also relaxed any new form among the lowest two that another learned potential found from those forms and 32 or more distortions. That search had two rounds, whose starts and forms are counted together, repeats included. The second had more and other distortions, and handed up to twice as many forms to r²SCAN. HSE06 relaxed the lowest of them and further starts, with the charge +2. Each charge's lowest state was then solved again, in every functional, with a free spin and a search for lower electronic states. A charge counts only if it stays at the defect. Its periodic images are removed by this study's own solution of Komsa and Pasquarello's model, with a Gaussian charge and a fitted dipole between layers of calculated permittivity, lined up at the far atoms. As a check, HSE06 relaxed each state again in a cell of twice the area, without that search. A layer's band edges are calculated apart, in the same functional on a k-mesh, and lined up by the potential at its inner atoms. They are the bulk material's, and lack a thin layer's confinement, though a monolayer's are those of the lone sheet. A crystal's have r²SCAN's shift from spin–orbit coupling, which nothing else has, and a glass's lie in the tails of its bands. No energy has vibrations or temperature.", "known_errors": "Against 10 measured levels of dangling bonds at Si and SiC under SiO₂, HSE06 was 0.58 eV off on average (28% of the gap). That failed our check, as it did no better between like cases than predicting no change. On Si its +1/0 levels were on average 0.31 eV too low (28%), and its 0/−1 levels 0.13 eV too high (12%). On SiC those of a C adatom over a second-layer C, which may not be the measured centre, were 2.01 eV too high (62%). Against 46 measured levels of main-group defects in bulk crystals, placed in the middle of such stacks' channels, HSE06 gave a value for 43, and was 0.13 eV off on average (7% of the gap). That missed our marks, but beat predicting no change between like cases. Against 24 measured levels of transition metals placed likewise, HSE06 was 0.18 eV off on average (13% of the gap). That passed our check. Against 9 measured levels in insulators, which are less surely assigned, HSE06 gave a value for 7, and was 0.54 eV off on average (8% of the insulator's calculated gap), mostly too low. That missed our marks, but beat predicting no change between like cases. Against 36 measured valence offsets at insulators, HSE06 was 0.73 eV off on average (36% of their size), mostly too low. That missed our marks, but beat predicting no change between like cases. HSE06's isotropic hyperfine couplings were a median of 22% from 9 measured ones. That missed our marks, but beat predicting no change between like cases. A 4×4 k-mesh moved r²SCAN's formation energies of seven defects by up to 0.03 eV (about 1%) in a stack on Si that is 12 Å wide, and a Si vacancy's by 0.18 eV (about 5%) in one of 11 Å. The search for forms had one round unless the method says two, and it can miss a lower one, above all in a glass. After one round, a harder search put some charge over 0.1 eV lower in r²SCAN in 18 of 70 random defects, by 0.55 eV on average (19% of those formation energies) and up to 1.3. After two, a third round did so in 8 of 50 others, by 0.47 eV on average (23% of those formation energies) and up to 1.0. A state with fewer than two unpaired electrons had our DFT code's light search for lower electronic states, and its standard one lowered none of 180 such states. In 139 defects, VASP's r²SCAN levels on the same structures differed by 0.02 eV on average (0.8% of the first layer's HSE06 gap).", "notes": ["A cell of twice the area moves HSE06's energy of charge +2 by +0.15 eV, so the values aren't converged to better than that.", "Other charges were tried only in r²SCAN, which gave none that HSE06 took up. This cell can't show a shallow level.", "In HSE06 the valence band of amorphous Al₂O₃ reaches into the gap of amorphous In₃GaZn₂O₈, to 0.17 eV, so a level or a Fermi level under that lies in that band."], "conventions": "Edges, levels and orbitals count from each functional's own valence edge of amorphous In₃GaZn₂O₈, where that layer comes nearest to the defect. A formation energy has the Fermi level there, and exchanges atoms with hcp Zn. A solid element has its r²SCAN structure, a dense k-mesh, and no spin unless it's Cr, Mn, Fe, Co or Ni. A hybrid's energy for a metal is a doubtful zero, as the program often warned there of an unstable state, and its search lowered Co and Ni by 0.1 to 0.3 eV an atom. Atoms keep their numbers in the clean stack. The near atoms' places count from the defect's centre, with z across the layers. Each is at its periodic image nearest that, so a bond may cross the cell's edge. An IAO charge is an atom's charge in our DFT code's intrinsic atomic orbitals.", "band_edges_eV": {"HSE06": {"amorphous In₃GaZn₂O₈": {"valence": 0.0, "conduction": 2.26}, "amorphous Al₂O₃": {"valence": 0.17, "conduction": 5.61}}, "HISS": {"amorphous In₃GaZn₂O₈": {"valence": 0.0, "conduction": 3.19}, "amorphous Al₂O₃": {"valence": 0.08, "conduction": 6.59}}, "TASK": {"amorphous In₃GaZn₂O₈": {"valence": 0.0, "conduction": 2.07}, "amorphous Al₂O₃": {"valence": 0.06, "conduction": 6.17}}, "r²SCAN": {"amorphous In₃GaZn₂O₈": {"valence": 0.0, "conduction": 1.18}, "amorphous Al₂O₃": {"valence": 0.16, "conduction": 4.53}}}, "lowest held charges as the Fermi level rises through the gap of amorphous In₃GaZn₂O₈": {"HSE06": ["+2"], "HISS": ["+2"], "TASK": ["+2"], "r²SCAN": ["+2"]}, "charge_states": [{"charge": "+2", "formation_energy_eV": {"HSE06": -4.57, "HISS": -5.56, "r²SCAN": -3.01}, "in_HSE06": {"net_spin_moment_mu_B": 0, "atoms": [{"atom": "Zn271", "bonds_angstrom": {"O246": 1.874, "O240": 1.938, "O204": 1.944}, "bond_angles_degrees": [85.4, 115.5, 128.0], "iao_charge": 1.54}, {"atom": "In40", "bonds_angstrom": {"O78": 2.073, "O130": 2.077, "O103": 2.143, "O90": 2.143, "O246": 2.286}, "iao_charge": 1.26, "iao_charge_in_the_clean_stack": 1.28}, {"atom": "O105", "bonds_angstrom": {"Al149": 1.745, "Al169": 1.761, "Al153": 2.01}, "bond_angles_degrees": [91.9, 119.1, 121.1], "iao_charge": -0.92, "iao_charge_in_the_clean_stack": -0.91}, {"atom": "Zn47", "bonds_angstrom": {"O216": 1.961, "O246": 1.97, "O226": 2.016, "O268": 2.049}, "bond_angles_degrees": [78.4, 96.1, 97.4, 114.1, 128.8, 144.6], "iao_charge": 1.52, "iao_charge_in_the_clean_stack": 1.53}, {"atom": "O240", "bonds_angstrom": {"Al164": 1.809, "Al153": 1.9, "Zn271": 1.938, "Al172": 2.154}, "bond_angles_degrees": [90.8, 93.0, 107.5, 114.2, 121.9, 123.4], "iao_charge": -0.95, "iao_charge_in_the_clean_stack": -0.94}], "new_bonds_angstrom": {"Ga18–O129": 2.05, "Zn47–O268": 2.05, "O105–Al153": 2.01, "Al172–O221": 1.99, "O204–Zn271": 1.94, "O240–Zn271": 1.94, "O246–Zn271": 1.87}, "broken_bonds_angstrom": {"In40–O105": 3.12, "Zn47–O240": 3.19}, "largest_move_of_a_host_atom_angstrom": {"within 5 Å": 0.99, "beyond": 0.31}, "included_correction_for_periodic_images_eV": 0.25, "near_atoms_angstrom": {"Zn271": [0.0, 0.0, 0.0], "O246": [0.3, 1.1, -1.48], "O240": [0.21, 0.44, 1.88], "O204": [-1.87, -0.32, 0.44], "O253": [-0.57, -1.52, -1.84], "Zn47": [1.43, 2.3, -0.4], "Ga8": [-2.04, -1.77, -0.78], "O105": [-1.51, 2.35, 0.41], "Al172": [-1.68, -0.5, 2.34], "Ga18": [0.4, -0.26, -2.9], "Al149": [-2.74, 1.18, -0.02], "Al153": [-0.49, 2.19, 2.13], "Al164": [1.76, -0.13, 2.6], "O101": [2.43, -1.37, 1.47], "O216": [2.96, 1.08, -0.27], "O61": [-0.72, -1.96, 2.42], "Ga11": [3.13, -0.78, -0.2], "O226": [1.29, 2.74, 1.56], "O130": [-2.77, 1.27, -1.77], "In40": [-1.22, 2.3, -2.69], "O78": [-0.85, 0.71, -3.97], "O268": [0.87, 4.27, -0.46], "Al169": [-2.0, 4.0, 0.79], "O103": [0.58, 3.27, -3.32], "O90": [-2.06, 3.98, -3.74]}}, "change of HSE06's formation energy in a cell of twice the area, eV": 0.15, "higher_forms_without_the_electronic_search": {"HSE06": [{"eV_higher": 0.07, "net_spin_moment_mu_B": 0, "new_bonds_angstrom": {"Ga18–O129": 2.08, "Zn47–O268": 2.03, "Al172–O221": 2.02, "O204–Zn271": 1.94, "O240–Zn271": 1.95, "O246–Zn271": 1.86}, "broken_bonds_angstrom": {"Zn47–O240": 3.16}}], "r²SCAN": [{"eV_higher": 0.07, "net_spin_moment_mu_B": 0, "new_bonds_angstrom": {"Zn47–O268": 2.04, "Al172–O221": 2.02, "O204–Zn271": 1.95, "O240–Zn271": 1.95, "O246–Zn271": 1.86}}, {"eV_higher": 0.33, "net_spin_moment_mu_B": 0, "new_bonds_angstrom": {"Zn47–O268": 1.97, "O115–Al182": 2.21, "O204–Zn271": 2.02, "O216–Zn271": 2.02, "O240–Zn271": 2.03, "O246–Zn271": 1.94}, "broken_bonds_angstrom": {"Al179–O216": 3.04}}, {"eV_higher": 0.39, "net_spin_moment_mu_B": 0, "new_bonds_angstrom": {"Zn44–O104": 2.21, "O74–Zn271": 1.96, "O129–Zn271": 2.06, "O193–Zn271": 1.92, "O253–Zn271": 1.89}, "broken_bonds_angstrom": {"Ga18–O129": 2.85}}, {"eV_higher": 0.59, "net_spin_moment_mu_B": 0, "new_bonds_angstrom": {"Zn44–O104": 2.13, "O74–Zn271": 2.05, "O83–Zn271": 2.14, "O193–Zn271": 1.93, "O253–Zn271": 1.92}, "broken_bonds_angstrom": {"In3–O74": 2.52, "In29–O104": 2.63}}]}}], "charges_tried_and_not_held": {"r²SCAN": {"0": "an electron lay in the stack's own empty states, wholly or in part"}}, "agreement_of_the_functionals": {"formation_energies_of_one_sign": "1 of 1"}, "run_times": ["r²SCAN relaxation in our DFT code (270 atoms): 64 s on 16 vCPUs (AMD EPYC).", "search of the defect's forms with the learned potential PET-MAD, 2 runs (271 atoms): 405 to 696 s each on 16 vCPUs (AMD EPYC).", "r²SCAN single point with a search for lower states in our DFT code (270 atoms): 129 s on 16 vCPUs (AMD EPYC).", "r²SCAN rough single points on the proposed forms in our DFT code, 4 runs (271 atoms): 146 to 280 s each on 16 vCPUs (AMD EPYC 9755, Intel Xeon 6975P-C, Intel Xeon Platinum 8488C).", "r²SCAN relaxation in our DFT code, 9 runs (270 to 271 atoms): 12 to 31 s each on one H100.", "relaxations with a learned potential, and not DFT, 2 runs (271 atoms): 12 to 14 s each on one shared H100.", "r²SCAN single point with a search for lower states in our DFT code, 2 runs (271 atoms): 13 to 16 s each on one H100.", "HSE06 relaxation in our DFT code, 2 runs (270 to 540 atoms): 25 to 32 s each on one H200.", "HSE06 single point with a search for lower states in our DFT code (270 atoms): 598 s on 32 vCPUs (AMD EPYC).", "HSE06 relaxation in our DFT code, 3 runs (271 to 541 atoms): 17 to 47 s each on one H100.", "HSE06 single point with a search for lower states in our DFT code (271 atoms): 40 s on one H100.", "HISS single point with a search for lower states in our DFT code (271 atoms): 53 s on one H100.", "HISS single point with a search for lower states in our DFT code (270 atoms): 909 s on 32 vCPUs (Intel Xeon).", "TASK single point with a search for lower states in our DFT code (271 atoms): 13 s on one H100.", "TASK single point with a search for lower states in our DFT code (270 atoms): 136 s on 16 vCPUs (AMD EPYC)."]}